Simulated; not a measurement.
{"formula": "HoB12", "space_group": "Fm-3m", "property": "electric field gradients and quadrupole couplings", "method": {"name": "r²SCAN", "program": "our DFT code", "known_error": "In our tests on 74 crystals, 83 quadrupole couplings of various elements lay typically 10% from the measured ones, and within 25% four times in five, though small ones can be far off."}, "notes": ["The gradients are for atoms at rest. Vzz is the tensor's principal value of largest size. A coupling is the size of eQVzz/h, for the isotope's tabulated quadrupole moment Q (Stone, IAEA, INDC(NDS)-0833, 2021).", "In our tests on five metals of lanthanides with 4f in the core, each relaxed in both codes, our DFT code's and VASP's gradients at atoms other than the lanthanide and Pt differed by up to a quarter, and small ones and their asymmetries by more.", "Any hyperfine field from the 4f moments of Ho is left out.", "The remaining notes are on the crystal's structure and ground state.", "Ho is calculated as trivalent, with its 4f electrons held in the core, so their moment and levels are left out. Its PAW file is pslibrary's, regenerated with an added f projector that was set by agreement with VASP."], "caution": "Some of these results are doubtful; see the notes after them.", "structure": {"cell": {"a": 7.475}, "sites": [["Ho", "4a", 0, 0, 0], ["B", "48i", 0.5, 0.169, 0.169]], "relaxed_in": "r²SCAN", "starting_structure": "a calculated one from the Materials Project"}, "values": {"sites": {"Ho": {"Vzz_1e21_V_per_m2": 0.0}, "B": {"Vzz_1e21_V_per_m2": 1.14, "asymmetry": 0.91, "Vzz_axis": "along ⟨110⟩", "isotope": "11B", "quadrupole_coupling_size_MHz": 1.12, "highest_NQR_line_MHz": 0.633}}}, "ground_state": {"method": "r²SCAN", "program": "our DFT code", "energy_above_hull_meV_per_atom": 0, "magnetic_order_without_4f_moments": "none"}, "notes_on_the_results": {"notes": ["By Löwdin's projections, B's p orbital along the axis of Vzz holds 0.73 electrons, and the two across it 0.82 each on average. These counts move charge from anions to cations, so they compare only between sites with like neighbours, and to about 0.03 electron. In our tests an imbalance of under 0.2 electron followed the gradient poorly.", "Where the asymmetry is near 1, Vzz's sign and axis say little."]}, "run_times": {"this_property": ["Our DFT code, r²SCAN single point with electric field gradients, 2 runs (13 atoms): 4 s (1,024 k-points) and 6 s (12×12×12 k-mesh) on 4 vCPUs (AMD EPYC).", "Our DFT code, r²SCAN single point (13 atoms, 1,024 k-points): 4 s on 4 vCPUs (AMD EPYC).", "Together these used 56 vCPU-seconds."]}}